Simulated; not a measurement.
{"formula": "MnPd7", "space_group": "Fm-3m", "property": "phonon spectrum", "method": {"name": "harmonic phonons by finite displacements in r²SCAN", "program": "The DFT code for the forces and phonopy 4.13 for the interpolation, with our own scripts for the force constants and sums", "known_error": "In our tests on crystals that r²SCAN makes magnetic metals, the highest optical frequency at Γ, without any longitudinal shift, was typically 4% from the measured one and at worst 19% (12 crystals), but it gave a stable ferromagnet (hcp Co) a large imaginary mode in two programs."}, "notes": ["The force constants are from frozen waves at 3 distinct wavevectors, on a superlattice that is at least 11 Å across.", "The electrons are smeared by 0.15 eV, which weakens any anomaly that comes from the Fermi surface.", "The sums over the modes are given whether or not the crystal survives to each temperature, and leave out anharmonicity, thermal expansion, the electrons' part and the spins' part.", "The k-points can move a metal's low modes far: in our tests a denser mesh raised one by half in one metal, and made a large imaginary one real in another.", "An instability that the Fermi surface causes between the calculated wavevectors could be missed, as could a weak one to a uniform strain.", "The Debye temperature is that of a Debye spectrum with the same mean frequency, and can lie far from the usual one, which rests on the sound waves.", "The dispersion's lines are in the reciprocal axes of the conventional cell, and run from Γ up to the wave that doubles the primitive cell. A point with * is interpolated, which is least sure for the lowest branches, and can make a real mode imaginary.", "The remaining notes are on the crystal's structure and ground state.", "r²SCAN can give a metal moments that are too large, or that the real one lacks, and can choose the wrong order."], "structure": {"cell": {"a": 7.816}, "sites": [["Mn", "4a", 0, 0, 0], ["Pd", "4b", 0.5, 0.5, 0.5], ["Pd", "24d", 0, 0.25, 0.25]], "relaxed_in": "r²SCAN", "starting_structure": "a calculated one from the Open Quantum Materials Database"}, "values": {"has_imaginary_modes": false, "highest_frequency_cm-1": 230, "optical_frequencies_at_gamma_cm-1": [91, 91, 91, 109, 109, 109, 110, 110, 143, 143, 143, 155, 155, 155, 212, 212, 212, 220, 220, 220, 230], "frequencies_at_zone_boundary_cm-1": {"L": [65, 65, 74, 74, 109, 125, 125, 127, 136, 136, 142, 148, 148, 149, 149, 156, 157, 181, 195, 195, 205, 205, 209, 209], "X": [88, 98, 98, 101, 101, 109, 109, 110, 135, 140, 140, 150, 152, 155, 160, 178, 178, 181, 188, 188, 188, 192, 192, 200]}, "dispersion_cm-1": {"(ζ, 0, 0)": {"ζ = 0": [0, 0, 0, 91, 91, 91, 109, 109, 109, 110, 110, 143, 143, 143, 155, 155, 155, 212, 212, 212, 220, 220, 220, 230], "ζ = 1/4*": [28, 28, 46, 91, 95, 95, 110, 111, 111, 115, 116, 142, 143, 143, 156, 156, 156, 210, 210, 210, 217, 217, 217, 227], "ζ = 1/2*": [55, 55, 89, 90, 101, 101, 110, 117, 117, 130, 130, 138, 138, 139, 159, 161, 161, 202, 202, 202, 208, 209, 209, 218], "ζ = 3/4*": [80, 80, 89, 103, 103, 110, 119, 119, 126, 136, 136, 136, 146, 146, 162, 170, 170, 189, 193, 193, 196, 199, 199, 207], "ζ = 1": [88, 98, 98, 101, 101, 109, 109, 110, 135, 140, 140, 150, 152, 155, 160, 178, 178, 181, 188, 188, 188, 192, 192, 200]}, "(ζ, ζ, 0)": {"ζ = 0": [0, 0, 0, 91, 91, 91, 109, 109, 109, 110, 110, 143, 143, 143, 155, 155, 155, 212, 212, 212, 220, 220, 220, 230], "ζ = 1/4*": [24, 40, 71, 94, 95, 96, 109, 111, 115, 121, 122, 139, 143, 143, 152, 156, 161, 206, 207, 208, 213, 214, 215, 224], "ζ = 1/2*": [50, 78, 96, 97, 100, 106, 117, 125, 128, 130, 137, 142, 144, 152, 152, 158, 176, 193, 194, 194, 198, 202, 205, 211], "ζ = 3/4*": [76, 97, 100, 102, 103, 110, 113, 114, 125, 132, 140, 146, 159, 159, 173, 176, 178, 179, 182, 184, 188, 195, 197, 199], "ζ = 1": [88, 98, 98, 101, 101, 109, 109, 110, 135, 140, 140, 150, 152, 155, 160, 178, 178, 181, 188, 188, 188, 192, 192, 200]}, "(ζ, ζ, ζ)": {"ζ = 0": [0, 0, 0, 91, 91, 91, 109, 109, 109, 110, 110, 143, 143, 143, 155, 155, 155, 212, 212, 212, 220, 220, 220, 230], "ζ = 1/8*": [18, 18, 46, 93, 93, 93, 110, 110, 113, 113, 114, 142, 144, 144, 154, 154, 157, 210, 210, 211, 217, 218, 218, 228], "ζ = 1/4*": [36, 36, 89, 91, 91, 98, 114, 114, 122, 122, 126, 137, 143, 143, 154, 154, 162, 204, 204, 205, 210, 213, 213, 222], "ζ = 3/8*": [53, 53, 83, 83, 105, 121, 121, 126, 131, 135, 135, 138, 140, 140, 154, 154, 166, 191, 198, 198, 207, 207, 207, 215], "ζ = 1/2": [65, 65, 74, 74, 109, 125, 125, 127, 136, 136, 142, 148, 148, 149, 149, 156, 157, 181, 195, 195, 205, 205, 209, 209]}}, "density_of_states": {"bin_width_cm-1": 20, "percent_of_modes": [0, 1, 2, 4, 10, 14, 17, 14, 9, 16, 13, 0]}, "mean_frequency_cm-1": 145, "mean_frequency_by_element_cm-1": {"Mn": 162, "Pd": 143}, "debye_temperature_of_the_mean_frequency_K": 278, "widest_gap_cm-1": 0, "zero_point_energy_meV_per_atom": 27.0, "vibrational_free_energy_meV_per_atom": {"50 K": 27, "100 K": 22, "200 K": 2, "298 K": -30, "600 K": -172, "1000 K": -419}, "vibrational_entropy_J_per_K_mol_atoms": {"50 K": 3.4, "100 K": 12.3, "200 K": 26.5, "298 K": 35.8, "600 K": 52.8, "1000 K": 65.5}, "isochoric_heat_capacity_J_per_K_mol_atoms": {"50 K": 7.9, "100 K": 17.4, "200 K": 22.6, "298 K": 23.9, "600 K": 24.7, "1000 K": 24.8}, "isochoric_specific_heat_at_298_K_J_per_g_K": 0.239, "mean_on_site_force_constant_N_per_m": {"Mn": 89, "Pd": 140}, "rms_displacement_along_one_axis_at_298_K_Å": {"Mn": 0.085, "Pd": 0.075}, "rms_displacement_along_one_axis_at_0_K_Å": {"Mn": 0.045, "Pd": 0.036}}, "ground_state": {"method": "r²SCAN", "program": "dft", "energy_above_hull_meV_per_atom": 0, "magnetic_order": "ferromagnetic"}, "notes_on_the_results": {"notes": ["The zone's boundary is listed only where a wave doubles the cell. The softest mode there has 100% of its kinetic energy on Pd, and moves the atoms mostly across the wavevector. Pd moves furthest.", "The spectrum has no gap wider than 6 cm⁻¹.", "The forces are those of its calculated ferromagnetic order at 0 K."]}, "run_times": {"this_property": ["r²SCAN single point (8 atoms, 10×10×10 k-mesh, spin-polarised): 26 s on 4 vCPUs (Intel Xeon).", "r²SCAN single point, 10 runs (spin-polarised): from 42 s (8 atoms, 10×10×10 k-mesh) to 5.2 min (16 atoms, 500 k-points) on 16 vCPUs, summing to 22 min.", "phonopy, phonon spectrum and thermal properties from given force constants (8 atoms): 2 s on 4 vCPUs (AMD EPYC).", "phonopy, phonon density of states from given force constants (8 atoms): 2 s on 4 vCPUs (AMD EPYC).", "phonopy, phonon dispersion from given force constants (8 atoms): 2 s on 4 vCPUs (AMD EPYC).", "Together these used 5.9 vCPU-hours."]}}